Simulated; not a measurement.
{"formula": "Sb3AsTe3", "space_group": "R-3m", "property": "orbital make-up of the electronic states", "method": {"name": "r²SCAN+rVV10, with Löwdin's projections of the states", "program": "our DFT code", "known_error": "In our tests on 61 crystals, our DFT code and VASP agreed within 0.05 eV on a centre and 1 point on a share nine times in ten, but another choice of orbitals often changes a share by 10 to 60% of itself, and typically moves a centre by 0.1 eV, or by 0.3 for an early metal's d and 0.7 for a metal's p."}, "notes": ["Our DFT code projects the states on free atoms' orbitals, made orthogonal by Löwdin's method, and our own script averages over energy, so counts and shares are approximate.", "A shell's centre is the mean energy of the middle 80% of its filled states, over all its element's atoms, and its marks are the means around their 10% and 90% points. Its count includes its share of the bonds, so a formally empty shell has one too.", "Energies are from the Fermi level, and states are counted down to −17 eV. A shell may have gaps between its marks, so its centre is a mean and needn't be a level. Weight in a distant band can pull a mark far out, and the centre too.", "Densities of states are of both spins, and are converged to about 5%, except beside narrow peaks and in dips. Those at the Fermi level are averaged over about 0.1 eV, so beside a steep edge they take in its tail.", "The rest of the states lies in shells that aren't named, such as most elements' outer s, or in no orbital, as between the atoms.", "These states are calculated without spin–orbit coupling, which would split Sb 5p and Te 5p."], "caution": "The crystal's structure or ground state is in some doubt; see the notes after the results.", "structure": {"cell": {"a": 4.214, "c": 83.481}, "sites": [["Sb", "6c", 0, 0, 0.0281], ["Sb", "6c", 0, 0, 0.2536], ["Sb", "6c", 0, 0, 0.4612], ["As", "6c", 0, 0, 0.3211], ["Te", "6c", 0, 0, 0.1038], ["Te", "6c", 0, 0, 0.1848], ["Te", "6c", 0, 0, 0.3923]], "relaxed_in": "r²SCAN+rVV10", "starting_structure": "a calculated one, made by putting other elements into a structure from the Materials Project or the Crystallography Open Database and relaxing it with the learned potential PET-OMat"}, "values": {"filled_shells": {"Sb 5s": {"electrons_per_atom": 1.9, "centre_eV": -9.48, "lower_mark_eV": -13.0, "upper_mark_eV": -3.0}, "Sb 5p": {"electrons_per_atom": 2.8, "centre_eV": -4.18, "lower_mark_eV": null, "upper_mark_eV": -1.7}, "As 4s": {"electrons_per_atom": 1.8, "centre_eV": -11.01, "lower_mark_eV": -13.1, "upper_mark_eV": -5.2}, "As 4p": {"electrons_per_atom": 3.3, "centre_eV": -3.51, "lower_mark_eV": -8.0, "upper_mark_eV": -1.3}, "Te 5s": {"electrons_per_atom": 1.9, "centre_eV": -11.84, "lower_mark_eV": -13.4, "upper_mark_eV": -7.4}, "Te 5p": {"electrons_per_atom": 4.2, "centre_eV": -3.39, "lower_mark_eV": -6.8, "upper_mark_eV": -1.3}}, "states_at_the_fermi_level_per_eV_per_atom": 0.044, "mean_states_per_eV_per_atom_in_ranges_from_the_fermi_level": {"−1.5 to 0 eV": 0.32, "−0.3 to 0 eV": 0.039, "0 to 0.3 eV": 0.17, "0 to 1.5 eV": 0.64}, "shares_at_the_fermi_level_percent": {"Sb 5p": 63, "Te 5p": 17, "Te 5s": 6, "As 4p": 5, "As 4s": 4, "Sb 5s": 2, "the rest": 3}, "states_at_the_fermi_level_per_eV_per_atom_of_its_element": {"Sb 5s": 0.002, "Sb 5p": 0.065, "As 4s": 0.011, "As 4p": 0.014, "Te 5s": 0.006, "Te 5p": 0.017}}, "ground_state": {"method": "r²SCAN+rVV10", "program": "our DFT code", "energy_above_hull_meV_per_atom": 22, "magnetic_order": "none"}, "notes_on_the_results": {"notes": ["Part of Sb 5p lies far down, among the s bands, which pull its lower mark down to −9.7 eV, so that isn't given as a value.", "Within 1.5 eV of the Fermi level the density of states, per eV and atom and averaged over about 0.1 eV, is highest (0.88) at +0.95 eV. Within 1.5 eV of the Fermi level it is lowest (0.034) at −0.10 eV.", "The remaining notes are on the crystal's structure and ground state.", "The ground state's bands, in r²SCAN+rVV10, touch or overlap only slightly, and that functional can close a real gap."]}, "run_times": {"this_property": ["Our DFT code, r²SCAN+rVV10 single point with density of states (14 atoms, 10×10×10 k-mesh, 18×18×18 k-mesh for the density of states): 3.5 min on 16 vCPUs (AMD EPYC)."]}}